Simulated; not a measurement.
{"formula": "Cd2GeS4", "space_group": "I-42m", "property": "electric field gradients and quadrupole couplings", "method": {"name": "r²SCAN+rVV10", "program": "dft", "known_error": "In our tests on 74 crystals, 83 quadrupole couplings of various elements lay typically 10% from the measured ones, and within 25% four times in five, though small ones can be far off."}, "notes": ["The gradients are for atoms at rest. Vzz is the tensor's principal value of largest size. A coupling is the size of eQVzz/h, for the isotope's tabulated quadrupole moment Q (Stone, IAEA, INDC(NDS)-0833, 2021).", "The remaining notes are on the crystal's structure and ground state.", "The gap in r²SCAN+rVV10 is typically 20 to 30% too narrow, by our tests."], "values": {"sites": {"Cd": {"Vzz_1e21_V_per_m2": 1.7, "asymmetry": 0.0}, "Ge": {"Vzz_1e21_V_per_m2": 2.74, "asymmetry": 0.0, "isotope": "73Ge", "quadrupole_coupling_size_MHz": 13.0, "highest_NQR_line_MHz": 2.17}, "S": {"Vzz_1e21_V_per_m2": 11.8, "asymmetry": 0.65, "Vzz_axis": "towards a neighbouring Ge", "isotope": "33S", "quadrupole_coupling_size_MHz": 19.9, "highest_NQR_line_MHz": 10.6}}}, "structure": {"cell": {"a": 5.934, "c": 9.846}, "sites": [["Cd", "4d", 0, 0.5, 0.25], ["Ge", "2a", 0, 0, 0], ["S", "8i", 0.2329, 0.2329, 0.1065]], "relaxed_in": "r²SCAN+rVV10", "starting_structure": "a calculated one, made by putting other elements into a structure from the Materials Project or the Crystallography Open Database and relaxing it with the learned potential PET-OMat"}, "ground_state": {"method": "r²SCAN+rVV10", "program": "dft", "energy_above_hull_meV_per_atom": 6, "magnetic_order": "none"}, "notes_on_the_results": {"notes": ["By Löwdin's projections, S's p orbital along the axis of Vzz holds 1.36 electrons, and the two across it 1.76 each on average. These counts move charge from anions to cations, so they compare only between sites with like neighbours, and to about 0.03 electron. In our tests such counts followed large changes of a gradient, but not always those of about 10%."]}, "run_times": {"this_property": ["r²SCAN+rVV10 single point with electric field gradients (7 atoms, 245 k-points): 22 s on 4 vCPUs (Intel Xeon).", "r²SCAN+rVV10 single point (7 atoms, 245 k-points): 24 s on 4 vCPUs (Intel Xeon).", "Together these used 3.1 vCPU-minutes."]}}